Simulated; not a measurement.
{"formula": "IrP2O7", "space_group": "P-1", "property": "electric field gradients and quadrupole couplings", "method": {"name": "r²SCAN", "program": "dft", "known_error": "These runs use the DFT code's usual PAW data, as the ground state did."}, "notes": ["The gradients are for atoms at rest. Vzz is the tensor's principal value of largest size. A coupling is the size of eQVzz/h, for the isotope's tabulated quadrupole moment Q (Stone, IAEA, INDC(NDS)-0833, 2021). A site's number counts its element's sites in the structure's order.", "Spin–orbit coupling is left out, which can move the gradients at and beside Ir. In our tests it moved some heavy elements' by next to nothing, and Bi's in Bi₂Se₃ by over half.", "The gradients are those of the magnetic state, whose order, uneven filling of the orbitals or slight distortion can give a site a gradient or an asymmetry that the structure's symmetry forbids. Where it makes a site's atoms differ, the largest is given. An NQR line leaves out the hyperfine field of that order, which would split it.", "The gradient at Ir depends on how its open d shell is filled, which spin–orbit coupling, left out here, can change. In our tests on four salts of Fe with nearly degenerate d orbitals, the splittings were mostly 1.6 to 3 times too large.", "The remaining notes are on the crystal's structure and ground state.", "The magnetic orders were compared without spin–orbit coupling, which is strong on Ir, and can change which is lowest.", "r²SCAN can choose the wrong magnetic order, or give one to a crystal that really has none."], "caution": "The crystal's structure or ground state is in some doubt; see the notes after the results.", "structure": {"cell": {"a": 4.772, "b": 6.853, "c": 8.067, "alpha": 91.36, "beta": 92.03, "gamma": 106.79}, "sites": [["Ir", "1a", 0, 0, 0], ["Ir", "1h", 0.5, 0.5, 0.5], ["P", "2i", 0.0327, 0.6398, 0.2632], ["P", "2i", 0.3871, 0.7545, 0.8085], ["O", "2i", 0.1389, 0.827, 0.1631], ["O", "2i", 0.1263, 0.327, 0.5817], ["O", "2i", 0.1866, 0.5327, 0.8535], ["O", "2i", 0.2086, 0.9063, 0.822], ["O", "2i", 0.2956, 0.561, 0.3021], ["O", "2i", 0.3621, 0.2166, 0.0613], ["O", "2i", 0.4686, 0.7489, 0.6286]], "relaxed_in": "r²SCAN", "starting_structure": "a guess, made by putting other elements into another crystal's structure, and relaxing or resizing it with learned potentials"}, "values": {"sites": {"Ir1": {"Vzz_1e21_V_per_m2": -27.5, "asymmetry": 0.05, "Vzz_axis": "towards a neighbouring O", "isotope": "191Ir", "quadrupole_coupling_size_MHz": 542, "highest_NQR_line_MHz": 271}, "Ir2": {"Vzz_1e21_V_per_m2": -31.8, "asymmetry": 0.35, "Vzz_axis": "at 75° to its shortest bond (to O)", "isotope": "191Ir", "quadrupole_coupling_size_MHz": 627, "highest_NQR_line_MHz": 320}, "P1": {"Vzz_1e21_V_per_m2": 4.92, "asymmetry": 0.45}, "P2": {"Vzz_1e21_V_per_m2": 5.65, "asymmetry": 0.36}, "O1": {"Vzz_1e21_V_per_m2": 12.5, "asymmetry": 0.29, "isotope": "17O", "quadrupole_coupling_size_MHz": 7.76, "highest_NQR_line_MHz": 2.29}, "O2": {"Vzz_1e21_V_per_m2": 11.3, "asymmetry": 0.25, "isotope": "17O", "quadrupole_coupling_size_MHz": 6.97, "highest_NQR_line_MHz": 2.07}, "O3": {"Vzz_1e21_V_per_m2": 13.2, "asymmetry": 0.42, "isotope": "17O", "quadrupole_coupling_size_MHz": 8.16, "highest_NQR_line_MHz": 2.37}, "O4": {"Vzz_1e21_V_per_m2": 11.7, "asymmetry": 0.15, "isotope": "17O", "quadrupole_coupling_size_MHz": 7.26, "highest_NQR_line_MHz": 2.17}, "O5": {"Vzz_1e21_V_per_m2": 11.8, "asymmetry": 0.22, "isotope": "17O", "quadrupole_coupling_size_MHz": 7.28, "highest_NQR_line_MHz": 2.16}, "O6": {"Vzz_1e21_V_per_m2": 11.7, "asymmetry": 0.12, "isotope": "17O", "quadrupole_coupling_size_MHz": 7.25, "highest_NQR_line_MHz": 2.17}, "O7": {"Vzz_1e21_V_per_m2": 11.6, "asymmetry": 0.54, "isotope": "17O", "quadrupole_coupling_size_MHz": 7.19, "highest_NQR_line_MHz": 2.05}}}, "ground_state": {"method": "r²SCAN", "program": "dft", "energy_above_hull_meV_per_atom": 0, "magnetic_order": "antiferromagnetic"}, "notes_on_the_results": {"notes": ["By Löwdin's projections in the DFT code, Ir1's d orbitals hold 6.89 electrons, and dxy + dx²−y² − (dxz + dyz)/2 − dz² is −0.51, with z along the axis of Vzz; Ir2's d orbitals hold 6.89 electrons, and dxy + dx²−y² − (dxz + dyz)/2 − dz² is −0.52, with z along the axis of Vzz. These counts move charge from anions to cations, so they compare only between sites with like neighbours, and to about 0.03 electron. A positive imbalance makes Vzz more positive, but uneven p orbitals, which aren't counted, often outweigh it.", "The gradient at Ir1 and Ir2 is less sure than the known error says.", "The remaining notes are on the crystal's structure and ground state.", "Without a U, the gap in r²SCAN of a compound with moments on an open d shell can be several times too narrow.", "We don't give the band gap with spin–orbit coupling, which is in doubt."]}, "run_times": {"this_property": ["r²SCAN single point with electric field gradients (40 atoms, 80 k-points, spin-polarised): 37 s on 16 vCPUs (Intel Xeon).", "r²SCAN single point (40 atoms, 80 k-points, spin-polarised): 66 s on 16 vCPUs (AMD EPYC).", "Together these used 27 vCPU-minutes."]}}